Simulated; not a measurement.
{"subject": "Diffusion of one Cl adatom on W(211)", "series": ["Adatoms on W(211), in which the adatom changes", "Cl adatoms on metals' bcc (211) faces, in which the substrate's metal changes"], "substrate": "The cell has W₈₄ and one adatom, in 10.93 × 13.38 Å at 90°, and is 23.1 Å high. It was cut from the bcc crystal (a = 3.154 Å in PBEsol), with close-packed rows along x, and its lowest 36 atoms are held. The clean slab was relaxed in each semilocal method, also from one random shake, which found nothing lower by over 0.02 eV. No other reconstruction was tried, whatever the real face does.", "method": {"PBEsol": "Plane-wave PAW in the DFT code, with a cutoff of 420 eV (the middle of a smooth one), 3 × 3 k-points centred on Γ, Gaussian smearing of 0.15 eV extrapolated to zero, and a dipole correction. Sites and saddles were run without spin, unless a test of each found a lower magnetic state. Each site and saddle is converged to 0.03 eV/Å on DFT's own forces, and each saddle's DFT curvature along its path is negative or nearly zero, unless a doubt says otherwise. Forces had an SCF tolerance of 1e-6 eV an atom, which is looser than the default. Each energy had the default, and the program's search for lower electronic states. In a magnetic slab that search keeps the order of the slab's moments.", "r²SCAN+rVV10": "Converged in the same way at its own lattice constant (+0.2%), with a cutoff of 450 eV. Its points began at PBEsol's, and it had no search of its own for other sites or paths.", "RPBE": "Converged in the same way at its own lattice constant (+1.4%), with a cutoff of 420 eV. Its points began at PBEsol's, and it had no search of its own for other sites or paths.", "search": "The learned potential PET-MAD-S v1.6.0, corrected to this case's 17 PBEsol points, proposed the structures. From 9 unlike places it found 1 site and traced 2 paths between sites. Exchange with the surface's atoms isn't covered. Every energy here is DFT's, but which sites a saddle joins, and the stability of each point in other directions, rest on that corrected potential.", "left_out": "The energies have no zero-point or thermal part, and no spin–orbit coupling. The cell is neutral, and the surface has no defects but those named."}, "known_errors": ["Against 87 measured barriers on flat faces, mostly of metals, r²SCAN+rVV10's median error is 26% (0.08 eV), more often too high than too low, which misses our mark of 20%. Between cases that share an adatom or a substrate and differ by over 0.1 eV, it has the right order in 169 of 186 pairs, with a mean error of 47% of the mean difference. The measurements have errors too, and those of different laboratories sometimes differ severalfold. On the 67 that all three have, the median errors are 25% in r²SCAN+rVV10, 26% in PBEsol and 19% in RPBE.", "Against 26 measured adsorption energies of metal atoms, nearly all on metals, r²SCAN+rVV10's median error is 26% (0.53 eV; always guessing the measured median gives 15%), and it binds too strongly in 21. That misses our mark of 10%.", "A harder search from other starts, begun on another potential, was made for 24 random cases of this sort. It changed none of 31 barriers by over 0.03 eV, and 2 more had a value in only one of the searches. Rearranged structures are only met by chance, and it met one over 0.1 eV below the usual search's lowest in 1 of those cases. In one its lowest site was 1.6 eV (20%) higher.", "In 15 random cases on flat metals, two more layers with a finer k-mesh and more vacuum changed barriers by a mean of 0.01 eV (2% of their mean size) and at most 0.03 eV, and adsorption energies by a mean of 0.04 eV (1% or less of their mean size) and at most 0.14 eV. In 1 case the larger cell gave no barrier. In one more the two cells' lowest sites were unlike structures, 2.8 eV apart.", "In 11 random cases on flat metals, a wider cell changed barriers by a mean of 0.01 eV (3% of their mean size) and at most 0.07 eV, and adsorption energies by a mean of 0.04 eV (1% of their mean size) and at most 0.11 eV. In one more the two cells' lowest sites were unlike structures, 1.1 eV apart."], "meanings": "An adsorption energy is from the clean slab and the free atom, and is negative where the atom binds. A barrier for hopping is the highest saddle on the lowest route that was found from the adatom's lowest site to a copy of it, less that site's energy. A structure counts as rearranged, and not as a site, if an atom of the slab has left its place, or if the adatom lies over 2 Å below where it would touch the slab from above (by covalent radii).", "doubts": ["Some of these results are doubtful; see the notes after them."], "energies_eV": {"barrier for hopping, in the easiest direction": {"PBEsol": 0.497, "r²SCAN+rVV10": 0.504, "RPBE": 0.361}, "barrier for hopping, in any other direction": {"PBEsol": 0.925, "r²SCAN+rVV10": 1.059, "RPBE": 1.056}, "adsorption energy": {"PBEsol": -4.97, "r²SCAN+rVV10": -4.992, "RPBE": -4.333}}, "agreement_between_methods": ["The barrier for hopping spans 0.143 eV among these 3 methods, or 31% of their mean size.", "The adsorption energy spans 0.659 eV among these 3 methods, or 14% of their mean size.", "They agree on the sign of each energy that more than one of them gives."], "rates_per_second": {"about": "At 25, 100, 250 and 400 °C, for crossing one copy of that saddle from the site that its barrier counts from, by transition-state theory with no tunnelling or recrossing. Every method takes PBEsol's prefactors, which treat the adatom alone, on a held slab, as a quantum harmonic oscillator. The prefactors haven't been checked against measurements, and an error of 0.1 eV in a barrier changes a rate 49-fold at 25 °C and 5.6-fold at 400 °C.", "hopping, in the easiest direction": {"prefactor": "5.2e12, 5.2e12, 5.2e12, 5.2e12 (from vibrations of 2.4, 4.9 and 8.6 THz at the site, and 1.9 and 9.9 THz across the saddle)", "PBEsol": "2.1e4, 1.0e6, 8.5e7, 9.9e8", "r²SCAN+rVV10": "1.6e4, 8.1e5, 7.3e7, 8.8e8", "RPBE": "4.1e6, 7.0e7, 1.7e9, 1.0e10", "fastest_over_slowest": "2.6e2, 85, 24, 12"}, "hopping, in any other direction": {"prefactor": "5.2e12, 5.1e12, 5.0e12, 5.0e12 (from vibrations of 2.4, 4.9 and 8.6 THz at the site, and 3.2 and 6.3 THz across the saddle)", "PBEsol": "1.2e-3, 1.6e0, 6.2e3, 5.9e5", "r²SCAN+rVV10": "6.6e-6, 2.6e-2, 3.2e2, 5.9e4", "RPBE": "7.4e-6, 2.8e-2, 3.4e2, 6.2e4", "fastest_over_slowest": "1.8e2, 65, 20, 10"}}, "routes_in_PBEsol": {"barrier for hopping, in the easiest direction": "The route runs along the close-packed rows. On the corrected potential the route has 1 move, of 2.7 Å, and advances by (-2.7, 0.0) Å.", "barrier for hopping, in any other direction": "The route runs across the close-packed rows. On the corrected potential the route has 1 move, of 4.5 Å, and advances by (0.0, -4.5) Å."}, "sites_and_saddles_in_PBEsol": {"lowest site": {"nearest_neighbours_A": "2 W at 2.44", "height_over_the_clean_slab's_outermost_atom_A": 2.07, "most_displaced_atom_of_the_slab": "W, by 0.07 Å", "adatom's_Bader_charge_e": -0.58, "adatom's_Hirshfeld_moment_muB": 0.0, "change_in_the_work_function_eV": 0.05, "atoms_around_the_adatom_A": "Cl 0.00 0.00 0.00; W 1.39 0.00 -2.00; W -1.39 0.00 -2.01; W 0.40 -2.22 -3.19; W 0.40 2.22 -3.19; W -0.54 0.00 -4.45; W -2.33 -2.22 -3.16; W -2.33 2.22 -3.16"}, "saddle of the hop in the easiest direction": {"energy_over_the_lowest_site_eV": 0.497, "nearest_neighbours_A": "1 W at 2.28", "height_over_the_clean_slab's_outermost_atom_A": 2.41, "most_displaced_atom_of_the_slab": "W, by 0.13 Å", "adatom's_Bader_charge_e": -0.54, "adatom's_Hirshfeld_moment_muB": 0.0, "change_in_the_work_function_eV": 0.14, "adatom's_rough_share_of_the_motion_along_the_path": 0.99, "atoms_around_the_adatom_A": "Cl 0.00 0.00 0.00; W -0.08 0.00 -2.28; W 2.68 0.00 -2.42; W -2.82 0.00 -2.41; W -1.05 2.21 -3.50; W -1.05 -2.22 -3.50"}, "saddle of the hop in another direction": {"energy_over_the_lowest_site_eV": 0.925, "nearest_neighbours_A": "1 W at 2.56, 1 W at 2.58, 1 W at 2.85", "height_over_the_clean_slab's_outermost_atom_A": 1.44, "most_displaced_atom_of_the_slab": "W, by 0.06 Å", "adatom's_Bader_charge_e": -0.61, "adatom's_Hirshfeld_moment_muB": 0.0, "change_in_the_work_function_eV": 0.0, "adatom's_rough_share_of_the_motion_along_the_path": 0.96, "atoms_around_the_adatom_A": "Cl 0.00 0.00 0.00; W 0.66 -2.03 -1.41; W -0.37 0.18 -2.55; W 0.64 2.39 -1.42; W -2.15 -2.07 -1.44; W 2.39 0.18 -2.59; W -2.15 2.44 -1.44; W -3.12 0.18 -2.54; W 3.36 -2.04 -1.46"}}, "clean_surface": {"work_function_eV": {"PBEsol": 4.35, "r²SCAN+rVV10": 4.4, "RPBE": 4.12}, "top_layer's_d_band_centre_from_the_Fermi_level_eV": {"PBEsol": {"W": -0.02}}, "largest_Hirshfeld_moment_of_an_atom_muB": {"PBEsol": 0.0, "r²SCAN+rVV10": 0.44, "RPBE": 0.0}}, "free_atom": {"moment_muB": {"PBEsol": 1.0, "r²SCAN+rVV10": 1.0, "RPBE": 1.0}}, "notes_on_the_results": {"doubts": ["For the saddle of the hop in the easiest direction, saddle of the hop in another direction and clean slab, the program warned in r²SCAN+rVV10 that it couldn't confirm the electronic state as the lowest.", "The clean slab is magnetic in r²SCAN+rVV10 (up to 0.44 μB on an atom), but not in PBEsol and RPBE. That magnetism may be an error of the functional, which its values then carry."]}, "run_times": ["r²SCAN+rVV10 relaxation of a bulk metal in the DFT code (1 atoms): 9 s on 8 vCPUs (AMD EPYC).", "r²SCAN+rVV10 relaxation of a clean slab (84 atoms): 4,214 s on 16 vCPUs (AMD EPYC).", "PBEsol relaxation of a bulk metal in the DFT code (1 atoms): 8 s on 8 vCPUs (AMD EPYC).", "PBEsol relaxation of a clean slab, 2 runs (84 atoms): 179 to 301 s each on 16 vCPUs (AMD EPYC).", "search for sites and paths on the learned potential PET-MAD-S v1.6.0 (85 atoms): 161 s on 8 vCPUs (AMD EPYC).", "PBEsol single points that steer the search in the DFT code, 2 runs (85 atoms): 18 to 19 s each on one H100.", "search for sites and paths on the learned potential PET-MAD-S v1.6.0, corrected to the DFT points so far, 2 runs (85 atoms): 241 to 384 s each on 8 vCPUs (AMD EPYC, Intel Xeon).", "PBEsol points that settle a minimum, and its search for lower states, in the DFT code (85 atoms): 36 s on one H100.", "PBEsol points that settle a saddle, and its search for lower states, in the DFT code, 2 runs (85 atoms): 38 to 41 s each on one H100.", "PBEsol single point of a clean slab, with the search for lower states, in the DFT code (84 atoms): 324 s on 16 vCPUs (AMD EPYC).", "PBEsol states of a free atom in the DFT code (1 atoms): 29 s on 8 vCPUs (AMD EPYC).", "PBEsol single points for the adatom's vibrations in the DFT code, 3 runs (85 atoms): 22 to 29 s each on one H100.", "r²SCAN+rVV10 single point of a clean slab, with the search for lower states, in the DFT code (84 atoms): 3,521 s on 16 vCPUs (AMD EPYC).", "r²SCAN+rVV10 states of a free atom in the DFT code (1 atoms): 175 s on 8 vCPUs (AMD EPYC).", "r²SCAN+rVV10 points that settle a minimum, and its search for lower states, in the DFT code (85 atoms): 123 s on one H100.", "r²SCAN+rVV10 points that settle a saddle, and its search for lower states, in the DFT code, 2 runs (85 atoms): 143 to 161 s each on one H100.", "RPBE relaxation of a bulk metal in the DFT code (1 atoms): 7 s on 8 vCPUs (AMD EPYC).", "RPBE relaxation of a clean slab, 2 runs (84 atoms): 270 to 388 s each on 16 vCPUs (AMD EPYC).", "RPBE single point of a clean slab, with the search for lower states, in the DFT code (84 atoms): 469 s on 16 vCPUs (AMD EPYC).", "RPBE states of a free atom in the DFT code (1 atoms): 31 s on 8 vCPUs (AMD EPYC).", "RPBE points that settle a minimum, and its search for lower states, in the DFT code (85 atoms): 38 s on one H100.", "RPBE points that settle a saddle, and its search for lower states, in the DFT code, 2 runs (85 atoms): 41 to 54 s each on one H100."]}